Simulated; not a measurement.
{"formula": "PdPt2Ge4", "space_group": "C2/m", "property": "relaxed structure and formation energy", "method": {"name": "r²SCAN", "program": "our DFT code", "known_error": "On alloys and other crystals with few anions or none in our tests, it missed measured formation enthalpies by 0.05 eV per atom and volumes by 1.5% on average. Its competing phases and elements may have used any of our builds. Put on one zero, their energies agreed within 0.13 meV per atom in nine of ten, but about one magnetic run in fifty ended in another state."}, "notes": ["A learned potential took the relaxation's first steps, and DFT finished it. No distortion of lower symmetry was looked for, except any that an order of spins or orbitals brings, so the crystal may be unstable against one.", "The values with spin–orbit coupling rest on a further run, with no atom moved. All the others leave it out. In our tests on six compounds, our DFT code and VASP differed by 0.01 eV per atom on average in the coupling's effect on the formation energy.", "The hull is built from a list of measured and predicted phases of these elements, in the same method. Most of those were relaxed by a learned potential and then loosely by DFT, which in a few left the potential's cell as it was.", "In our tests the cohesive energies of 22 transition metals missed by 0.4 eV per atom on average, and a compound carries its elements' errors in proportion.", "The states at the Fermi level are averaged over about 0.1 eV.", "A label such as Ge1 counts that element's sites, in the structure's order.", "The formation energy is relative to fcc Pd (ferromagnetic in r²SCAN, unlike the real metal; the moments lower that metal by about 10 meV per Pd atom), fcc Pt and diamond Ge.", "Our list of phases has no other structure of this formula, so none was compared."], "values": {"formation_energy_eV_per_atom": -0.367, "energy_above_hull_meV_per_atom": 43, "cohesive_energy_eV_per_atom": 4.79, "band_gap_eV": 0.0, "states_at_fermi_level_per_eV_per_atom": 0.3, "unenhanced_sommerfeld_coefficient_mJ_per_K2_per_mol_of_atoms": 0.72, "density_g_per_cm3": 10.79, "volume_Å3_per_atom": 17.31, "magnetic_order": "none", "formation_energy_with_spin_orbit_eV_per_atom": -0.352, "band_gap_with_spin_orbit_eV": 0.0, "states_at_fermi_level_with_spin_orbit_per_eV_per_atom": 0.3, "dimensions_of_bonding": 3, "is_polar": false, "nearest_neighbours_Å": {"Ge–Ge": 2.5, "Pt–Ge": 2.5, "Pd–Ge": 2.54}, "neighbours": {"Pd": "6 Ge (2 at 2.54 and 4 at 2.56 Å) and 2 Pt at 2.86 Å", "Pt": "6 Ge at 2.50 to 2.61 Å, 1 Pd at 2.86 Å and 2 Pt at 3.08 Å", "Ge1": "1 Ge at 2.50 Å, 3 Pt (2 at 2.52 and 1 at 2.59 Å) and 1 Pd at 2.54 Å", "Ge2": "3 Pt (1 at 2.50 and 2 at 2.61 Å) and 2 Pd at 2.56 Å"}, "shortest_distances_of_other_pairs_Å": {"Pd–Pd": 3.59}, "lowest_mixture_of_other_formulas": [{"formula": "Pt2Ge3", "space_group": "Pnma", "share_of_atoms": 0.595, "formation_energy_eV_per_atom": -0.408, "structure_is_from": "the Materials Project"}, {"formula": "Pd3PtGe4", "space_group": "Pm", "share_of_atoms": 0.381, "formation_energy_eV_per_atom": -0.44, "structure_is_from": "OQMD"}, {"formula": "Ge", "share_of_atoms": 0.024}], "energy_above_that_mixture_meV_per_atom": 43}, "structure": {"cell": {"a": 12.155, "b": 3.589, "c": 6.197, "beta": 116.35}, "sites": [["Pd", "2a", 0, 0, 0], ["Pt", "4i", 0.2588, 0, 0.3064], ["Ge", "4i", 0.0911, 0, 0.4562], ["Ge", "4i", 0.3554, 0, 0.0237]], "relaxed_in": "r²SCAN", "before_relaxation": {"source": "a calculated one from the Alexandria database", "space_group": "C2/m", "cell": {"a": 12.363, "b": 3.578, "c": 6.282, "beta": 116.52}, "sites": [["Pd", "2a", 0, 0, 0], ["Pt", "4i", 0.2586, 0, 0.3067], ["Ge", "4i", 0.0905, 0, 0.4535], ["Ge", "4i", 0.3559, 0, 0.0277]]}}, "notes_on_the_results": {"notes": ["The relaxed crystal is itself among the listed phases, one from Alexandria.", "No lower state came from starting with parallel spins."]}, "run_times": {"relaxation_and_ground_state": ["The learned potential PET-MAD, first guess at the structure, which DFT may not use (7 atoms): 11 s on 4 vCPUs (Intel Xeon).", "Our DFT code, r²SCAN single point, 4 runs (7 atoms): from 13 s (288 k-points, light settings) to 20 s (288 k-points, spin-polarised, light settings) on 4 vCPUs (AMD EPYC), summing to 68 s.", "Our DFT code, r²SCAN single point (7 atoms, 768 k-points): 11 s on 16 vCPUs (AMD EPYC).", "Our DFT code, r²SCAN relaxation, 2 runs (7 atoms): 15 s (324 k-points, 7 steps) and 16 s (768 k-points, 6 steps) on 16 vCPUs (AMD EPYC).", "Our DFT code, r²SCAN single point with band energies (7 atoms, 384 k-points, bands at 465 k-points): 13 s on 16 vCPUs (AMD EPYC).", "Our DFT code, r²SCAN single point with density of states (7 atoms, 225 k-points, 1,800-point k-mesh for the density of states): 9 s on 16 vCPUs (AMD EPYC).", "Our DFT code, r²SCAN+SOC single point with density of states (7 atoms, 225 k-points, 1,800-point k-mesh for the density of states): 41 s on 16 vCPUs (AMD EPYC).", "Together these used 33 vCPU-minutes."]}}